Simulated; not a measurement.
{"formula": "Sc4Pd7Ge6", "space_group": "Im-3m", "property": "relaxed structure and formation energy", "method": {"name": "r²SCAN", "program": "dft", "known_error": "On alloys and other crystals with few anions or none in our tests, it missed measured formation enthalpies by 0.05 eV per atom and volumes by 1.5% on average. Its competing phases and elements may have used any of our builds. Put on one zero, their energies agreed within 0.13 meV per atom in nine of ten, but about one magnetic run in fifty ended in another state."}, "notes": ["A learned potential took the relaxation's first steps, and DFT finished it. No distortion of lower symmetry was looked for, except any that an order of spins or orbitals brings, so the crystal may be unstable against one.", "The hull is built from a list of measured and predicted phases of these elements, in the same method. Most of those were relaxed by a learned potential and then loosely by DFT, which in a few left the potential's cell as it was.", "In our tests the cohesive energies of 22 transition metals missed by 0.4 eV per atom on average, and a compound carries its elements' errors in proportion.", "The states at the Fermi level are averaged over about 0.1 eV.", "A label such as Pd1 counts that element's sites, in the structure's order.", "The formation energy is relative to hcp Sc (ferromagnetic in r²SCAN, unlike the real metal; the moments lower that metal by about 40 meV per Sc atom), fcc Pd (ferromagnetic in r²SCAN, unlike the real metal; the moments lower that metal by about 10 meV per Pd atom) and diamond Ge.", "Our list of phases has no other structure of this formula, so none was compared."], "values": {"formation_energy_eV_per_atom": -0.807, "energy_above_hull_meV_per_atom": 21, "cohesive_energy_eV_per_atom": 4.81, "band_gap_eV": 0.0, "states_at_fermi_level_per_eV_per_atom": 0.54, "unenhanced_sommerfeld_coefficient_mJ_per_K2_per_mol_of_atoms": 1.27, "density_g_per_cm3": 8.0, "volume_Å3_per_atom": 16.61, "magnetic_order": "none", "dimensions_of_bonding": 3, "is_polar": false, "nearest_neighbours_Å": {"Pd–Ge": 2.57, "Sc–Pd": 2.92}, "neighbours": {"Sc": "6 Pd at 2.92 Å and 6 Ge at 2.97 Å [distorted cuboctahedron]", "Pd1": "6 Ge at 2.60 Å [octahedron]", "Pd2": "4 Ge at 2.57 Å, 4 Pd at 2.92 Å and 4 Sc at 2.92 Å [cuboctahedron]", "Ge": "5 Pd (4 at 2.57 and 1 at 2.60 Å) and 4 Sc at 2.97 Å"}, "shortest_distances_of_other_pairs_Å": {"Ge–Ge": 3.07}, "lowest_mixture_of_other_formulas": [{"formula": "ScPdGe", "space_group": "P-62m", "share_of_atoms": 0.706, "formation_energy_eV_per_atom": -0.973, "structure_is_from": "the Materials Project"}, {"formula": "Pd2Ge", "space_group": "P-62m", "share_of_atoms": 0.176, "formation_energy_eV_per_atom": -0.522, "structure_is_from": "the Materials Project"}, {"formula": "PdGe", "space_group": "Pnma", "share_of_atoms": 0.118, "formation_energy_eV_per_atom": -0.418, "structure_is_from": "the Materials Project"}], "energy_above_that_mixture_meV_per_atom": 21}, "structure": {"cell": {"a": 8.265}, "sites": [["Sc", "8c", 0.25, 0.25, 0.25], ["Pd", "2a", 0, 0, 0], ["Pd", "12d", 0.25, 0, 0.5], ["Ge", "12e", 0.3141, 0, 0]], "relaxed_in": "r²SCAN", "before_relaxation": {"source": "a calculated one from the Alexandria database", "space_group": "Im-3m", "cell": {"a": 8.321}, "sites": [["Sc", "8c", 0.25, 0.25, 0.25], ["Pd", "2a", 0, 0, 0], ["Pd", "12d", 0.25, 0, 0.5], ["Ge", "12e", 0.3129, 0, 0]]}}, "notes_on_the_results": {"notes": ["The relaxed crystal is itself among the listed phases, one from Alexandria.", "No lower state came from starting with parallel or opposed spins."]}, "run_times": {"relaxation_and_ground_state": ["The learned potential PET-MAD, first guess at the structure, which DFT may not use (17 atoms): 16 s on 4 vCPUs (AMD EPYC).", "r²SCAN single point, 10 runs: from 5 s (17 atoms, 5×5×5 k-mesh, light settings) to 48 s (34 atoms, 54 k-points, spin-polarised, light settings) on 4 vCPUs, summing to 3.2 min.", "r²SCAN relaxation (17 atoms, 6×6×6 k-mesh, 3 steps): 23 s on 4 vCPUs (Intel Xeon 6975P-C).", "r²SCAN single point with band energies (17 atoms, 6×6×6 k-mesh, bands at 47 k-points): 27 s on 4 vCPUs (Intel Xeon 6975P-C).", "Together these used 17 vCPU-minutes."]}}